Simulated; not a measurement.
{"title": "Co-reactant's ligand exchange, on β-Si₃N₄(0001) with 6.0 NH₂ and 6.0 NH per nm²: first Si₂Cl₆ binds at N–H and loses Cl as HCl; and in this step NH₃ replaces the grafted group's Cl with NH₂, releasing HCl, helped by one NH₃ from the gas, which leaves bound to the hydrogen halide", "sort": "co-reactant's ligand exchange", "process": "Steps of this sort occur in a co-reactant's half-cycle of atomic layer deposition. These molecules and this surface are one of many combinations that were calculated for comparison, and need not be a working process.", "equation": "N–Si(SiCl₃)Cl₂* + NH₃ + NH₃ → N–Si(SiCl₃)Cl(NH₂)* + NH₃·HCl", "notation": "A star marks what is bound to the surface. The atoms before a grafted atom count the surface's hydrogens that its ligands have taken, and it may be bonded to more. SiCl₃ is trichlorosilyl. Energies from the gas include the helping molecule's own adsorption.", "surface": "β-Si₃N₄(0001) with 6.0 NH₂ and 6.0 NH per nm², carrying the product of N–H* + Si₂Cl₆ → N–Si(SiCl₃)Cl₂* + HCl. Its Si atom is bonded to one NH of the face's own", "molecules": ["Si₂Cl₆, hexachlorodisilane (HCDS)", "NH₃, ammonia"], "series": [{"series": "on β-Si₃N₄(0001) with 6.0 NH₂ and 6.0 NH per nm²: first a precursor of Si binds at N–H and loses Cl as HCl; and in this step NH₃ replaces the grafted group's Cl with NH₂, releasing HCl, helped by one NH₃ from the gas, which leaves bound to the hydrogen halide", "what_changes": "the rest of the precursor", "here": "Si₂Cl₆"}, {"series": "on β-Si₃N₄(0001) with 6.0 NH₂ and 6.0 NH per nm²: first Si₂Cl₆ binds at N–H and loses Cl as HCl; and in this step NH₃ replaces the grafted group's Cl with NH₂, releasing HCl, with or without a helper, whose own adsorption counts in energies from the gas", "what_changes": "the helping molecule", "here": "one NH₃ from the gas, which leaves bound to the hydrogen halide"}], "method": {"slab": "The slab was cut from the bulk crystal, with five atomic planes. Its lowest layers are held at the bulk's places, and their cut bonds are capped with H. Its top was annealed with the learned potential PET-MAD-S 1.6, and r²SCAN+rVV10 then chose among several forms. The cell has r²SCAN+rVV10's own lattice constants. The crystal's own narrow channels run straight through the slab, to its held back. For this record DFT relaxed all but the 60 held atoms of the slab's 165 (Si₄₇N₆₉H₄₄Cl₅), in a periodic cell of 13.16 by 13.16 Å at 120° (1.50 nm²) that is 27.5 Å high. Any DFT that went into making the slab beforehand, as for its lattice constants, was done in our DFT code, another plane-wave PAW code.", "dft": "Plane-wave PAW DFT in VASP 6.6.1, with a cutoff of 500 eV, the Γ point alone, Gaussian smearing of 0.01 eV and a dipole correction. Each gas is one molecule in a box, at the same cutoff. The PAW datasets are VASP's Cl_h, H_GW, N_GW_new and Si, whose projectors are applied in real space on slabs. Structures were converged on r²SCAN+rVV10's own forces, to 0.03 eV/Å unless a doubt says otherwise, by our optimiser, in which a learned potential only chooses the next point. Each energy is then a single point from a fresh start, with its total moment held at a whole number. Where a closed shell on a slab had orbitals that polarise easily, or a narrow gap, a start with opposed moments was tried too, and a triplet if that won, if the gap was narrow or, in r²SCAN+rVV10, if one atom had filled and empty levels close together. A molecule with a small gap was tried at other total moments. Other methods began from r²SCAN+rVV10's moments, and on a slab kept an open shell's total. The lowest state is given, and that search can miss a lower one. The values in HSE06-D3(BJ), rev-vdW-DF2 and RPBE are such single points on r²SCAN+rVV10's structures, and not those methods' own minima or saddles. RPBE has no dispersion term, so can put a state that dispersion binds, as it does a large adsorbed molecule, far too high. Short launches in RPBE start each run, seed its spins, and print the charges of r²SCAN+rVV10's orbitals, which they then hold still. Their energies and forces, of which VASP can warn, aren't used.", "search": "Paths were searched with the potential PET-MAD (PET-MAD-S 1.6, learned from r²SCAN without spin), with D3(BJ) added. From 2 choices of reacting atoms it relaxed 224 poses with the bonds half made, tried to climb from 32 of them to saddles, and drove the bonds from 20 other starts, and found 37 paths, repeats included. A second learned potential made 188 further searches for saddles and relaxed 200 poses of the adsorbed gas. The path that is given began as the second potential's proposal. One of the lowest paths was then tried in DFT. Each saddle has a negative curvature in DFT, and was followed down on both sides. A lower path, or another reaction altogether, may exist. Any barrier between the gas and the path's start wasn't searched for in DFT.", "clusters": "A value “on a cluster” is the slab's in HSE06-D3(BJ), plus the named method's less HSE06-D3(BJ)'s on H11Cl2N3Si2, which is cut from each structure around the reacting atoms, with H on its 4 cut bonds. A gas is its own cluster. Those runs are PySCF's, all-electron and scalar-relativistic (X2C), with density fitting and no counterpoise correction. The functionals are in x2c-TZVPPall with added diffuse functions, and the VV10 and rVV10 terms are evaluated on densities that were converged without them. CCSD(T) is on restricted Hartree–Fock orbitals in x2c-TZVPPall, with a frozen core, and without the empty natural orbitals that MP2 and HSE06 hardly fill. MP2 adds those orbitals and the step to x2c-QZVPPall with diffuse functions, without extrapolating. Whatever the cluster leaves out, such as most of a molecule's binding by dispersion, stays the hybrid's. As a test of the cut, the change from r²SCAN+rVV10 to HSE06-D3(BJ) in the barrier differs by 0.00 eV between cluster and slab, or 1% of that value. In six other cases, ωB97M-V's values on a cluster lay a mean 0.07 eV (6%) from its values on the whole slab in our DFT code, mostly binding more, and 0.19 eV (25%) for one adsorption.", "zero_point_terms": "They are harmonic, from the vibrations of 14 atoms at and around the reacting bonds, with all the others held. Each is for r²SCAN+rVV10's own states, and needn't suit a method whose value is between others. DFT's are from central differences of 0.03 Å, which soften the turning of an X–H, so that a free H₂'s or HF's reads up to about 200i cm⁻¹. "}, "known_errors": ["This sort of step missed our check against measurements. Against 4 measured apparent activation energies, of silanes with silica's OH and of water with Al–CH₃, with zero-point terms added, r²SCAN+rVV10 was off by 0.27 eV on average (31% of their mean size), and too low in 2. On the same structures the error was 0.26 eV (30%) in HSE06-D3(BJ), 0.28 eV (33%) in rev-vdW-DF2, 0.48 eV (56%) in RPBE. Of 5 differences over 0.3 eV between those cases, r²SCAN+rVV10 had the right sign in 3, and was off by 0.45 eV (55%) on average. One reference was measured in supercritical CO₂, and one is our slope through two measured rates. No barrier of a metal precursor, or on a nitride, was checked. As a rough test of energies, one molecule's ligand exchanges in r²SCAN+rVV10 released this share of a whole cycle's measured heat, which includes the film's condensation: 72% for Al₂O₃. These checks, and any counts of repeated searches, are from calculations in our DFT code, another code. On our DFT code's structures for 81 cases, VASP's barriers and energies differed from that code's by a mean 0.016 eV in r²SCAN+rVV10 (1.4% of their mean size), by 0.009 eV or less in HSE06-D3(BJ) and RPBE (under 1%), and by 0.031 eV in rev-vdW-DF2 (3%). In the 38 quickest of 64 cases that were repeated whole, r²SCAN+rVV10's values differed by a median 0.013 eV (1%). But three of those searches ended with another path or site, and had values up to fourfold, or 1.5 eV, apart.", "In 97 random steps of this kind, searched with one potential, a second search with twice the tries found a path more than 0.1 eV lower, or one with no barrier, in 16, where barriers averaged 0.9 eV. Three slower ones hadn't ended, and neither search can find a mechanism that wasn't among its routes.", "In our DFT code, a finer k-mesh moved barriers and reaction energies by under 0.01 eV on average (under 1%), and by 0.17 eV at most.", "Energies are electronic ones, extrapolated to no smearing, with no zero-point, thermal or entropy terms and no spin–orbit coupling. They hold for this slab and coverage, and the slab's size wasn't varied for this case."], "reacting_bonds": {"site_and_mechanism": "at the grafted Si, with NH₃ taking the proton", "bonds_to_form": ["Si159–N166"], "bonds_to_break": ["N166–H167", "Si159–Cl165"], "pairs_that_the_search_drew_together": ["H167–N170", "H167–Cl165"]}, "outcome": "Two saddles were found on the path. The path's largest rise is from intermediate 1 to the products apart.", "values": [{"quantity": "barrier", "definition": "The energy of saddle 1 less that of the path's start. It's the path's largest rise from a minimum to a later saddle.", "eV": {"r²SCAN+rVV10": 0.54, "CCSD(T) on a cluster": 0.61, "HSE06-D3(BJ)": 0.56, "rev-vdW-DF2": 0.49, "RPBE": 0.76, "ωB97M-V on a cluster": 0.55}, "agreement": "The slab's 3 methods with dispersion span 0.07 eV, or 13% of r²SCAN+rVV10's value.", "zero_point_term_to_add_eV": {"r²SCAN+rVV10": 0.04}}, {"quantity": "saddle's energy from the gas", "definition": "The energy of saddle 1 less that of the reactants apart. It's negative where the saddle lies below the gas's level.", "eV": {"r²SCAN+rVV10": 0.0, "CCSD(T) on a cluster": 0.12, "HSE06-D3(BJ)": 0.05, "rev-vdW-DF2": 0.02, "RPBE": 0.83, "ωB97M-V on a cluster": 0.05}, "agreement": "The slab's 3 methods with dispersion span 0.05 eV.", "zero_point_term_to_add_eV": {"r²SCAN+rVV10": 0.16}}, {"quantity": "reverse barrier, out of an earlier well", "definition": "The energy of saddle 1 less that of intermediate 1. It's the largest such rise on the way back from the path's end. Intermediate 1 comes before the step's own change is complete, and from the path's end back to it the largest rise is only 0.03 eV in r²SCAN+rVV10.", "eV": {"r²SCAN+rVV10": 1.12, "CCSD(T) on a cluster": 1.04, "HSE06-D3(BJ)": 1.13, "rev-vdW-DF2": 1.08, "RPBE": 0.93, "ωB97M-V on a cluster": 1.08}, "agreement": "The slab's 3 methods with dispersion span 0.05 eV, or 4% of r²SCAN+rVV10's value.", "zero_point_term_to_add_eV": {"r²SCAN+rVV10": -0.05}}, {"quantity": "largest rise", "definition": "Each method's own largest rise from one state to a later one, between the reactants and the products, among the states that it calculated. In r²SCAN+rVV10 it's from intermediate 1 to the products apart.", "eV": {"r²SCAN+rVV10": 0.91, "CCSD(T) on a cluster": 0.88, "HSE06-D3(BJ)": 0.93, "rev-vdW-DF2": 0.87, "RPBE": 0.83, "ωB97M-V on a cluster": 0.96}, "agreement": "The slab's 3 methods with dispersion span 0.06 eV, or 7% of r²SCAN+rVV10's value.", "zero_point_term_to_add_eV": {"r²SCAN+rVV10": -0.17}}, {"quantity": "adsorption energy", "definition": "The energy of intermediate 1 less that of the reactants apart. It's negative where the gas binds. In that state Si159–N166 formed already, though none of the step's bonds has parted. But that state lies past the path's highest saddle, so it isn't the one in which the gas first binds. Only places near the reacting sites were searched.", "eV": {"r²SCAN+rVV10": -1.12, "CCSD(T) on a cluster": -0.92, "HSE06-D3(BJ)": -1.08, "rev-vdW-DF2": -1.05, "RPBE": -0.11, "ωB97M-V on a cluster": -1.03}, "agreement": "The slab's 3 methods with dispersion agree on the sign, and span 0.07 eV, or 6% of r²SCAN+rVV10's value. RPBE, without dispersion, has the same sign as r²SCAN+rVV10.", "zero_point_term_to_add_eV": {"r²SCAN+rVV10": 0.21}}, {"quantity": "reaction energy", "definition": "The energy of the products apart less that of the reactants apart. It's negative where the step releases energy. The surface after was relaxed from this path's end, and may not be in its lowest form.", "eV": {"r²SCAN+rVV10": -0.21, "CCSD(T) on a cluster": -0.04, "HSE06-D3(BJ)": -0.15, "rev-vdW-DF2": -0.18, "RPBE": -0.11, "ωB97M-V on a cluster": -0.07}, "agreement": "The slab's 3 methods with dispersion agree on the sign, and span 0.06 eV, or 29% of r²SCAN+rVV10's value. RPBE, without dispersion, has the same sign as r²SCAN+rVV10.", "zero_point_term_to_add_eV": {"r²SCAN+rVV10": 0.04}}, {"quantity": "reaction energy before anything leaves", "definition": "The energy of the path's end less that of the reactants apart.", "eV": {"r²SCAN+rVV10": -0.93, "CCSD(T) on a cluster": -0.68, "HSE06-D3(BJ)": -0.86, "rev-vdW-DF2": -0.82, "RPBE": 0.22, "ωB97M-V on a cluster": -0.81}, "agreement": "The slab's 3 methods with dispersion agree on the sign, and span 0.11 eV, or 12% of r²SCAN+rVV10's value. RPBE, without dispersion, has the opposite sign to r²SCAN+rVV10.", "zero_point_term_to_add_eV": {"r²SCAN+rVV10": 0.2}}, {"quantity": "desorption energy of what leaves", "definition": "The energy of the products apart less that of the path's end. It includes the surface's relaxation afterwards, and no barrier to it was searched for.", "eV": {"r²SCAN+rVV10": 0.72, "CCSD(T) on a cluster": 0.64, "HSE06-D3(BJ)": 0.7, "rev-vdW-DF2": 0.64, "RPBE": -0.33, "ωB97M-V on a cluster": 0.73}, "agreement": "The slab's 3 methods with dispersion agree on the sign, and span 0.08 eV, or 11% of r²SCAN+rVV10's value. RPBE, without dispersion, has the opposite sign to r²SCAN+rVV10.", "zero_point_term_to_add_eV": {"r²SCAN+rVV10": -0.17}}], "rate_constants": {"about": "log₁₀ of rates in s⁻¹ over one saddle at one site, by harmonic transition-state theory. Each takes its method's energies, and r²SCAN+rVV10's quantum vibrations of the atoms that the zero-point terms cover, with those under 50 cm⁻¹ raised to that. The spread is that of the methods with dispersion. It isn't the whole error, since tunnelling, other paths, anharmonic motion and the other atoms' entropy are left out. None is given where a barrier is too low for the theory, or from a molecule that the method binds by under 3kT. They haven't been checked against measurements, and aren't rates of growth or etching.", "tables": [{"of": "From the path's start over saddle 1. The molecule can desorb instead, so this doesn't rank gases by how readily they react. Another stretch of the step rises by more than this barrier, so the whole step can be slower.", "rates": [{"celsius": 100, "log10_per_second": {"r²SCAN+rVV10": 3.3, "CCSD(T) on a cluster": 2.4, "HSE06-D3(BJ)": 3.0, "rev-vdW-DF2": 3.9, "RPBE": null, "ωB97M-V on a cluster": 3.2}, "spread_in_decades": 1.5}, {"celsius": 200, "log10_per_second": {"r²SCAN+rVV10": 4.8, "CCSD(T) on a cluster": 4.1, "HSE06-D3(BJ)": 4.6, "rev-vdW-DF2": 5.3, "RPBE": null, "ωB97M-V on a cluster": 4.7}, "spread_in_decades": 1.2}, {"celsius": 300, "log10_per_second": {"r²SCAN+rVV10": 5.8, "CCSD(T) on a cluster": 5.3, "HSE06-D3(BJ)": 5.6, "rev-vdW-DF2": 6.3, "RPBE": null, "ωB97M-V on a cluster": 5.8}, "spread_in_decades": 1.0}, {"celsius": 400, "log10_per_second": {"r²SCAN+rVV10": 6.6, "CCSD(T) on a cluster": 6.1, "HSE06-D3(BJ)": 6.4, "rev-vdW-DF2": 6.9, "RPBE": null, "ωB97M-V on a cluster": 6.5}, "spread_in_decades": 0.8}]}, {"of": "Backwards from intermediate 1 over saddle 1.", "rates": [{"celsius": 100, "log10_per_second": {"r²SCAN+rVV10": -1.2, "CCSD(T) on a cluster": -0.1, "HSE06-D3(BJ)": -1.3, "rev-vdW-DF2": -0.6, "RPBE": null, "ωB97M-V on a cluster": -0.6}, "spread_in_decades": 1.2}, {"celsius": 200, "log10_per_second": {"r²SCAN+rVV10": 2.0, "CCSD(T) on a cluster": 2.9, "HSE06-D3(BJ)": 1.9, "rev-vdW-DF2": 2.5, "RPBE": null, "ωB97M-V on a cluster": 2.5}, "spread_in_decades": 1.0}, {"celsius": 300, "log10_per_second": {"r²SCAN+rVV10": 4.1, "CCSD(T) on a cluster": 4.8, "HSE06-D3(BJ)": 4.0, "rev-vdW-DF2": 4.5, "RPBE": null, "ωB97M-V on a cluster": 4.5}, "spread_in_decades": 0.8}, {"celsius": 400, "log10_per_second": {"r²SCAN+rVV10": 5.6, "CCSD(T) on a cluster": 6.2, "HSE06-D3(BJ)": 5.5, "rev-vdW-DF2": 5.9, "RPBE": null, "ωB97M-V on a cluster": 5.9}, "spread_in_decades": 0.7}]}]}, "notes": ["A separate search over sites and conformers found no product of this equation alone that lies more than 0.05 eV below this path's.", "DFT's first path began with a bond already parted or formed, and the way there raised its top to +0.10 eV from the reactants apart in r²SCAN+rVV10. It then tried the proposed paths that start whole and whose saddles lay below that. This record gives the second path. The first's last energy is -0.17 eV.", "HSE06-D3(BJ)'s exact exchange is on VASP's coarser grid (PRECFOCK = Fast). "], "states": {"about": "All of these are r²SCAN+rVV10's, unless a key names another method. An atom's number is its place in the cell, and a bonded neighbour is any atom within about 1.3 times the sum of the covalent radii, which at a saddle can be a mere contact. Energies count from the surface before the step, with any arriving gas far away. An imaginary wavenumber is from DFT's curvature along a direction that the optimiser's model gave, so its size is roughly a lower limit. Stiff vibrations are the harmonic ones above 1300 cm⁻¹, of the atoms around the reacting bonds alone. A slab's gap and edges are those of the whole thin slab at its k-points, surface states and underside included, so they aren't the material's own. Where a molecule has no bound empty level, its LUMO is a state of its box. The dipole is the whole cell's, and is positive where its positive end is on top. Bader's charges are from VASP's smooth valence density, in basins that critic2 found, and in tests lay up to 0.23 e from those of our DFT code (about 6% of Si's, and 10% of H's). Bader's charges are left out where their basins were doubtful, and on a slab with covalent bonds between like atoms, where their signs can mislead. Hirshfeld's are on another scale, and are usually several times smaller. ", "in_order": [{"state": "the surface before the step", "is": "a minimum", "lengths_Å": {"Si159–Cl165": 2.06}, "stiff_vibrations_per_cm": [3001], "bonded_neighbours_Å": {"Si159": "N134 1.67, Cl165 2.06, Cl164 2.07, Si161 2.34", "Cl165": "Si159 2.06"}, "hirshfeld_charges_e": {"Si159": 0.31, "Cl165": -0.06}, "gap_eV": {"r²SCAN+rVV10": 3.39, "HSE06-D3(BJ)": 4.24}, "band_edges_from_the_vacuum_eV": {"r²SCAN+rVV10": {"highest_filled": -4.96, "lowest_empty": -1.58}, "HSE06-D3(BJ)": {"highest_filled": -5.58, "lowest_empty": -1.34}}, "dipole_e_Å": 0.16}, {"state": "the first arriving gas", "is": "a molecule of NH₃", "lengths_Å": {"N166–H167": 1.01}, "stiff_vibrations_per_cm": [1663, 1665, 3449, 3570, 3574], "bonded_neighbours_Å": {"N166": "H168 1.01, H167 1.01, H169 1.01", "H167": "N166 1.01"}, "bader_charges_e": {"N166": -1.23, "H167": 0.41}, "hirshfeld_charges_e": {"N166": -0.3, "H167": 0.1}, "homo_lumo_gap_eV": {"r²SCAN+rVV10": 6.21, "HSE06-D3(BJ)": 6.75}}, {"state": "the second arriving gas", "is": "a molecule of NH₃", "stiff_vibrations_per_cm": [1663, 1665, 3449, 3570, 3574], "bonded_neighbours_Å": {"N170": "H172 1.01, H171 1.01, H173 1.01"}, "bader_charges_e": {"N170": -1.23}, "hirshfeld_charges_e": {"N170": -0.3}, "homo_lumo_gap_eV": {"r²SCAN+rVV10": 6.21, "HSE06-D3(BJ)": 6.75}}, {"state": "the path's start", "is": "a minimum", "energy_eV": -0.54, "lengths_Å": {"Si159–N166": 4.33, "N166–H167": 1.02, "Si159–Cl165": 2.05, "H167–N170": 2.16, "H167–Cl165": 3.07}, "bonded_neighbours_Å": {"Si159": "N134 1.67, Cl165 2.05, Cl164 2.06, Si161 2.34", "Cl165": "Si159 2.05", "N166": "H168 1.01, H169 1.02, H167 1.02", "H167": "N166 1.02", "N170": "H171 1.01, H172 1.02, H173 1.02"}, "hirshfeld_charges_e": {"Si159": 0.31, "Cl165": -0.03, "N166": -0.29, "H167": 0.07, "N170": -0.26}, "gap_eV": {"r²SCAN+rVV10": 3.42, "HSE06-D3(BJ)": 4.29}, "dipole_e_Å": 0.15}, {"state": "saddle 1", "is": "a saddle", "energy_eV": 0.0, "lengths_Å": {"Si159–N166": 2.89, "N166–H167": 1.02, "Si159–Cl165": 2.08, "H167–N170": 2.2, "H167–Cl165": 2.99}, "angles_deg": {"H167–N166–Si159": 120, "Cl165–Si159–N166": 71}, "bonded_neighbours_Å": {"Si159": "N134 1.68, Cl165 2.08, Cl164 2.09, Si161 2.37", "Cl165": "Si159 2.08", "N166": "H169 1.01, H168 1.01, H167 1.02", "H167": "N166 1.02", "N170": "H171 1.01, H172 1.02, H173 1.02"}, "bader_charges_e": {"Si159": 2.54, "Cl165": -0.75, "N166": -1.28, "H167": 0.47, "N170": -1.3}, "hirshfeld_charges_e": {"Si159": 0.34, "Cl165": -0.07, "N166": -0.27, "H167": 0.07, "N170": -0.25}, "gap_eV": {"r²SCAN+rVV10": 3.29, "HSE06-D3(BJ)": 4.15}, "dipole_e_Å": 0.08}, {"state": "intermediate 1", "is": "a minimum", "energy_eV": -1.12, "lengths_Å": {"Si159–N166": 1.85, "N166–H167": 1.06, "Si159–Cl165": 2.3, "H167–N170": 1.81, "H167–Cl165": 2.63}, "bonded_neighbours_Å": {"Si159": "N134 1.69, N166 1.85, Cl164 2.28, Cl165 2.30, Si161 2.35", "Cl165": "Si159 2.30", "N166": "H168 1.02, H167 1.06, H169 1.06, Si159 1.85", "H167": "N166 1.06", "N170": "H172 1.01, H171 1.01, H173 1.03"}, "hirshfeld_charges_e": {"Si159": 0.33, "Cl165": -0.16, "N166": -0.16, "H167": 0.09, "N170": -0.24}, "gap_eV": {"r²SCAN+rVV10": 3.54, "HSE06-D3(BJ)": 4.39}, "dipole_e_Å": 0.07}, {"state": "saddle 2", "is": "a saddle", "energy_eV": -0.9, "lengths_Å": {"Si159–N166": 1.78, "N166–H167": 1.45, "Si159–Cl165": 2.49, "H167–N170": 1.18, "H167–Cl165": 2.72}, "angles_deg": {"H167–N166–Si159": 122, "Cl165–Si159–N166": 87}, "bonded_neighbours_Å": {"Si159": "N134 1.69, N166 1.78, Cl164 2.24, Cl165 2.49, Si161 2.36", "Cl165": "Si159 2.49", "N166": "H168 1.02, H169 1.04, Si159 1.78", "H167": "N170 1.18", "N170": "H172 1.01, H171 1.02, H173 1.05, H167 1.18"}, "bader_charges_e": {"Si159": 2.54, "Cl165": -0.75, "N166": -1.61, "H167": 0.55, "N170": -1.32}, "hirshfeld_charges_e": {"Si159": 0.33, "Cl165": -0.22, "N166": -0.24, "H167": 0.09, "N170": -0.12}, "gap_eV": {"r²SCAN+rVV10": 3.74, "HSE06-D3(BJ)": 4.32}, "dipole_e_Å": 0.14}, {"state": "the path's end", "is": "a minimum", "energy_eV": -0.93, "lengths_Å": {"Si159–N166": 1.74, "N166–H167": 1.66, "Si159–Cl165": 3.07, "H167–N170": 1.08, "H167–Cl165": 2.82}, "bonded_neighbours_Å": {"Si159": "N134 1.68, N166 1.74, Cl164 2.13, Si161 2.36", "Cl165": "none", "N166": "H168 1.02, H169 1.04, Si159 1.74", "H167": "N170 1.08", "N170": "H172 1.01, H171 1.02, H173 1.07, H167 1.08"}, "hirshfeld_charges_e": {"Si159": 0.35, "Cl165": -0.31, "N166": -0.26, "H167": 0.1, "N170": -0.1}, "gap_eV": {"r²SCAN+rVV10": 3.82, "HSE06-D3(BJ)": 4.34}, "dipole_e_Å": 0.06}, {"state": "the surface after the step", "is": "a minimum", "lengths_Å": {"Si159–N166": 1.69}, "stiff_vibrations_per_cm": [1588, 3187, 3202, 3583], "bonded_neighbours_Å": {"Si159": "N166 1.69, N134 1.69, Cl164 2.09, Si161 2.34", "N166": "H168 1.01, H169 1.03, Si159 1.69"}, "hirshfeld_charges_e": {"Si159": 0.34, "N166": -0.3}, "gap_eV": {"r²SCAN+rVV10": 3.95, "HSE06-D3(BJ)": 4.57}, "band_edges_from_the_vacuum_eV": {"r²SCAN+rVV10": {"highest_filled": -5.13, "lowest_empty": -1.18}, "HSE06-D3(BJ)": {"highest_filled": -5.76, "lowest_empty": -1.18}}, "dipole_e_Å": 0.02}, {"state": "the leaving gas", "is": "a molecule of NH₄Cl", "lengths_Å": {"H167–N170": 1.58, "H167–Cl165": 1.38}, "stiff_vibrations_per_cm": [1651, 1652, 1729, 3450, 3578, 3579], "bonded_neighbours_Å": {"Cl165": "H167 1.38", "H167": "Cl165 1.38", "N170": "H173 1.01, H172 1.01, H171 1.01"}, "bader_charges_e": {"Cl165": -0.55, "H167": 0.42, "N170": -1.2}, "hirshfeld_charges_e": {"Cl165": -0.29, "H167": 0.04, "N170": -0.18}, "homo_lumo_gap_eV": {"r²SCAN+rVV10": 6.28, "HSE06-D3(BJ)": 6.6}}]}, "structures": {"about": "Positions in Å of the reacting groups and the atoms that hold them, with the vacuum along +z. The slab is periodic in its plane, so two bonded atoms may be printed a cell apart. The minima and saddles are r²SCAN+rVV10's.", "the path's start": "N134 1.88 8.83 14.41; Si159 2.20 8.99 16.04; Si161 1.28 7.39 17.48; Cl164 4.20 8.84 16.53; Cl165 1.55 10.77 16.82; N166 4.55 12.26 17.63; H167 3.69 12.82 17.62; H168 4.36 11.42 18.17; H169 5.23 12.79 18.16; N170 2.26 14.20 16.77; H171 1.75 14.93 17.25; H172 3.02 14.66 16.26; H173 1.64 13.81 16.06", "saddle 1": "N134 1.92 8.82 14.42; Si159 2.00 8.76 16.09; Si161 0.93 7.06 17.36; Cl164 3.87 8.04 16.70; Cl165 0.85 10.28 16.92; N166 3.74 10.94 16.85; H167 3.37 11.89 16.91; H168 3.94 10.62 17.79; H169 4.62 11.01 16.35; N170 2.47 13.88 16.56; H171 2.11 13.99 17.50; H172 2.90 14.76 16.30; H173 1.67 13.73 15.94", "saddle 2": "N134 1.99 8.89 14.39; Si159 2.22 9.08 16.06; Si161 1.18 7.58 17.55; Cl164 4.14 7.94 16.25; Cl165 0.03 10.23 16.40; N166 2.98 10.59 16.60; H167 2.20 11.77 16.92; H168 3.64 10.37 17.35; H169 3.57 10.98 15.84; N170 1.58 12.77 17.06; H171 0.81 12.55 17.68; H172 2.13 13.53 17.44; H173 1.18 13.01 16.12", "the path's end": "N134 1.98 8.88 14.40; Si159 2.40 9.00 16.03; Si161 1.05 7.88 17.61; Cl164 4.15 7.80 16.21; Cl165 -0.32 10.38 16.42; N166 2.98 10.56 16.55; H167 2.02 11.86 16.92; H168 3.61 10.43 17.34; H169 3.54 11.04 15.81; N170 1.37 12.72 17.07; H171 0.54 12.34 17.52; H172 1.81 13.47 17.60; H173 1.06 13.03 16.09"}, "run_times": ["search for the lowest product with the learned potential PET-MAD and D3(BJ), 2 runs (167 to 173 atoms): 496 to 750 s each on 16 vCPUs (AMD EPYC).", "first guesses at the step's saddles with the learned potential PET-MAD and D3(BJ), 2 runs (167 to 173 atoms): 953 to 1,108 s each on 16 vCPUs (AMD EPYC, Intel Xeon).", "relaxations with a learned potential, and not DFT, 3 runs (165 to 173 atoms): 24 to 78 s each on one shared H100.", "checks of the proposed structures with the learned potential PET-MAD and D3(BJ), 3 runs (167 to 173 atoms): 63 to 1,482 s each on 8 vCPUs (AMD EPYC, Intel Xeon).", "search for the step's paths with the learned potential PET-MAD and D3(BJ) (173 atoms): 17,712 s on 16 vCPUs (Intel Xeon).", "searches for saddles and their ends with a learned potential, and not DFT, 3 runs (173 atoms): 34 to 729 s each on one shared H100.", "single points of a molecule or a capped cluster in HSE06-D3(BJ), ωB97M-V, r²SCAN+rVV10, in a triple-zeta basis, in PySCF, 9 runs (4 to 18 atoms): 7 to 127 s each on 8 vCPUs (AMD EPYC, Intel Xeon).", "CCSD(T) of a molecule or a capped cluster in a triple-zeta basis, with MP2 in a quadruple-zeta one, in PySCF, 4 runs (4 to 12 atoms): 7 to 79 s each on 8 vCPUs (AMD EPYC, Intel Xeon).", "CCSD(T) of a molecule or a capped cluster in a triple-zeta basis, with MP2 in a quadruple-zeta one, in PySCF, 5 runs (18 atoms): 187 to 383 s each on 16 vCPUs (AMD EPYC, Intel Xeon)."]}